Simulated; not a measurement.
{"formula": "BaSO4", "space_group": "Pnma", "property": "the electronic and static permittivities, Born charges and optical vibrations at Γ", "method": {"name": "the dielectric response, starting from the crystal as relaxed in PBEsol", "program": "our DFT code", "run_in": "PBEsol", "as_run": ["Our DFT code calculated the response to a field and the vibrations at Γ by perturbation theory in PBEsol, for the relaxed crystal."], "by_quantity": ["birefringence: PBEsol, of the electrons alone, at long wavelengths; in size", "refractive index: PBEsol, of the electrons alone, at long wavelengths"], "in_general": "Perturbation theory gives the electronic permittivity and, except in most magnets, the Born charges. Where it can't take the ground state's functional, another stands in. Harmonic vibrations give the ions' part. Against measurements, r²SCAN's electronic permittivity was typically 5% off (HSE06's 2%), at worst 31% high or 66% low, and the top frequency 3%. Across 120 crystals, r²SCAN's static permittivity was typically 4% off below 20, and 21% above. Our DFT code gives the electrons' response and force constants. A repeat uses VASP. Our own scripts take slopes where runs give only forces or Berry phases, impose symmetry and sum rules, find the modes, and apply Gonze and Lee's formulas."}, "notes": ["Our DFT code calculated the response to a field and the vibrations at Γ by perturbation theory in PBEsol, for the relaxed crystal."], "values": {"electronic_permittivity": 2.93, "static_permittivity": 14.2, "refractive_index": 1.712, "birefringence": 0.017, "lowest_optical_vibration_at_Γ_in_cm⁻¹": 40, "highest_vibration_at_Γ_without_the_longitudinal_shift_in_cm⁻¹": 1200, "highest_vibration_at_Γ_with_the_longitudinal_shift_in_cm⁻¹": 1212}, "structure": {"cell": {"a": 8.847, "b": 5.419, "c": 7.133}, "sites": [["Ba", "4c", 0.185, 0.25, 0.1566], ["S", "4c", 0.0631, 0.25, 0.6907], ["O", "4c", 0.1856, 0.25, 0.548], ["O", "4c", 0.4108, 0.25, 0.8936], ["O", "8d", 0.0811, 0.0264, 0.8128]], "relaxed_in": "PBEsol", "starting_structure": "a measured one from the Crystallography Open Database"}, "notes_on_the_results": {"notes": ["Electronic permittivity ε∞, with the ions held: 2.97 along a, 2.91 along b and 2.91 along c, with a mean of 2.93. Well below the gap and above the vibrations, the mean gives a refractive index of 1.712, and the birefringence is 0.017.", "Born charges in e, as means over directions: Ba +2.84, S +3.47, O1 −1.55 (principal values −2.33, −1.22 and −1.10), O2 −1.51 (principal values −2.51, −1.04 and −0.97), O3 −1.63 (principal values −2.33, −1.31 and −1.24).", "Static permittivity, with the ions free and the cell held: 9.36 along a, 23.8 along b and 9.43 along c, with a mean of 14.2. Of the 11.3 that the ions add to the mean, 6.17 comes from the vibration at 51 cm⁻¹ (kinetic energy 64% O, 25% Ba and 10% S). The polar vibrations' mean frequency, weighted by what each adds and taken over inverse squares, is 65 cm⁻¹.", "Optical vibrations at Γ, without the longitudinal shift, run from 40 to 1200 cm⁻¹, and number 69. The lowest one's kinetic energy is 77% Ba and 22% O, and the highest one's 55% O and 45% S. With the field that a long polar wave brings, the highest frequency in any direction is 1212 cm⁻¹."]}, "run_times": {"this_calculation": ["Our DFT code, PBEsol DFPT Γ-point phonons, permittivity and Born charges with their ground state (24 atoms, 36 k-points): 3.8 min on 16 vCPUs (Intel Xeon)."]}}